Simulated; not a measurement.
{"formula": "CaCu3Fe4O12", "space_group": "Im-3", "property": "relaxed structure and formation energy", "method": {"name": "r²SCAN+U (U = 2.5 eV on Fe)", "program": "dft", "known_error": "On oxides and halides with a U in our tests, it missed measured formation enthalpies by 0.03 eV per atom and volumes by 1% on average. Its competing phases and elements may have used any of our builds. Put on one zero, their energies agreed within 0.13 meV per atom in nine of ten, but about one magnetic run in fifty ended in another state."}, "notes": ["A learned potential took the relaxation's first steps, and DFT finished it. No distortion of lower symmetry was looked for, except any that an order of spins or orbitals brings, so the crystal may be unstable against one.", "The hull is built from a list of measured and predicted phases of these elements, in the same method. Most of those were relaxed by a learned potential and then loosely by DFT, which in a few left the potential's cell as it was.", "The energies of the metals with a U, and of O₂, F₂ and Cl₂, each have a shift that is fitted to measured formation enthalpies.", "The states at the Fermi level are averaged over about 0.1 eV.", "The formation energy is relative to fcc Ca, fcc Cu, Fe's fitted energy and O₂'s fitted energy.", "Our list of phases has no other structure of this formula, so none was compared.", "The relaxed crystal is itself among the listed phases, one from the Materials Project.", "r²SCAN binds monovalent Cu in oxides too weakly against divalent Cu and the metal, by about 0.1 eV for each Cu atom in our test against measurement. So it makes Cu₂O unstable against CuO and Cu, though the real one is stable.", "r²SCAN+U can choose the wrong magnetic order, or give one to a crystal that really has none."], "caution": "Some of these results are doubtful; see the notes after them.", "values": {"formation_energy_eV_per_atom": -1.451, "energy_above_hull_meV_per_atom": 44, "band_gap_eV": 0.0, "states_at_fermi_level_per_eV_per_atom": 0.2, "unenhanced_sommerfeld_coefficient_mJ_per_K2_per_mol_of_atoms": 0.48, "density_g_per_cm3": 5.42, "volume_Å3_per_atom": 9.9, "magnetic_order": "antiferromagnetic", "kind_of_order_is_decided_in_this_method": true, "net_moment_μB_per_formula_unit": 0.0, "dimensions_of_bonding": 3, "is_polar": false, "nearest_neighbours_Å": {"Cu–O": 1.85, "Fe–O": 1.99, "Ca–O": 2.61}, "neighbours": {"Ca": "12 O at 2.61 Å [CaO₁₂ icosahedron]", "Cu": "4 O at 1.85 Å [CuO₄ square, angles 84 to 96°]", "Fe": "6 O at 1.99 Å [FeO₆ octahedron]", "O": "1 Cu at 1.85 Å, 2 Fe at 1.99 Å and 1 Ca at 2.61 Å"}, "shortest_distances_of_other_pairs_Å": {"Ca–Fe": 3.18, "Cu–Fe": 3.18, "Ca–Cu": 3.67, "Cu–Cu": 3.67, "Fe–Fe": 3.67}, "lowest_mixture_of_other_formulas": [{"formula": "Fe2O3", "space_group": "R-3c", "share_of_atoms": 0.5, "formation_energy_eV_per_atom": -1.703, "structure_is_from": "the Materials Project"}, {"formula": "CaCu2O4", "space_group": "I4_1/a", "share_of_atoms": 0.35, "formation_energy_eV_per_atom": -1.586, "structure_is_from": "the Materials Project"}, {"formula": "Cu3O4", "space_group": "P2_1/c", "share_of_atoms": 0.117, "formation_energy_eV_per_atom": -0.753, "structure_is_by_analogy": true}, {"formula": "O2", "share_of_atoms": 0.033}], "energy_above_that_mixture_meV_per_atom": 44}, "structure": {"cell": {"a": 7.344}, "sites": [["Ca", "2a", 0, 0, 0], ["Cu", "6b", 0, 0.5, 0.5], ["Fe", "8c", 0.25, 0.25, 0.25], ["O", "24g", 0, 0.1687, 0.313]], "relaxed_in": "r²SCAN+U (U = 2.5 eV on Fe)", "before_relaxation": {"source": "a calculated one from the Materials Project", "space_group": "Im-3", "cell": {"a": 7.437}, "sites": [["Ca", "2a", 0, 0, 0], ["Cu", "6b", 0, 0.5, 0.5], ["Fe", "8c", 0.25, 0.25, 0.25], ["O", "24g", 0, 0.1686, 0.3123]]}}, "notes_on_the_results": {"notes": ["Through its 12 O, Ca shares faces with 8 Fe, and edges with 6 Cu. Through its 4 O, Cu shares edges with 2 Ca, and corners with 8 Fe. Through its 6 O, Fe shares faces with 2 Ca, and corners with 6 Cu and 6 Fe (Fe–O–Fe 135°).", "In its magnetic order, a distortion strains the crystal by up to 0.5%, which is averaged out in the structure that is given.", "Occupations of the d shells' natural orbitals, out of 1 for each spin, with U = 2.5 eV on Fe: Fe, majority 1.00, 0.99 × 2, 0.98, 0.93 and minority 0.29, 0.27, 0.13, 0.10, 0.09.", "The electrons with a U may settle in several states, and this is the lowest that a search found in this cell.", "Its Fermi level lies about 0.4 eV below a gap of about 0.3 eV, with 1 hole between them for every 20 atoms.", "The crystal comes out as a metal with its U, which suits insulators: a U favours moments, and an order of charges or orbitals that would open a gap can be missed."]}, "run_times": {"relaxation_and_ground_state": ["r²SCAN+U single point, 8 runs (20 atoms): from 10 s (4×4×4 k-mesh, spin-polarised) to 18 s (6×6×6 k-mesh, spin-polarised, light settings) on 4 vCPUs (AMD EPYC), summing to 1.9 min.", "r²SCAN+U single point, 9 runs (spin-polarised): from 10 s (20 atoms, 6×6×6 k-mesh, light settings) to 44 s (40 atoms, 108 k-points, light settings) on 16 vCPUs (AMD EPYC), summing to 3.8 min.", "r²SCAN+U search for the lowest filling of the orbitals, 2 runs (20 atoms, spin-polarised, light settings): 15 s (16 k-points) and 38 s (3×3×3 k-mesh) on 4 vCPUs (AMD EPYC).", "r²SCAN+U relaxation, 2 runs (20 atoms, 6×6×6 k-mesh, spin-polarised, 5 steps): 16 to 43 s each on 16 vCPUs (AMD EPYC).", "r²SCAN+U single point with band energies (20 atoms, 500 k-points, bands at 374 k-points, spin-polarised): 79 s on 16 vCPUs (AMD EPYC).", "Together these used 1.8 vCPU-hours."]}}